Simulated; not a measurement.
{"formula": "V6MnNi", "space_group": "P4/mmm", "property": "magnetic ground state among collinear orders", "method": {"name": "r²SCAN", "program": "dft", "known_error": "On metals of V to Ni other than oxides and halides in our tests, it told rightly whether a magnet has a net moment or is an antiferromagnet in 82 of 96, made strong magnets' net moments 14% too large on average, and gave moments to 13 of 22 that have no magnetic order. Its competing phases and elements may have used any of our builds. Put on one zero, their energies agreed within 0.13 meV per atom in nine of ten, but about one magnetic run in fifty ended in another state."}, "notes": ["The moments are spins alone, and a site's is that within a sphere whose radius is about 0.4 of its atom's shortest bond.", "A label such as V1 counts that element's sites, in the structure's order.", "Moments that are too large can reverse the polarisation's sign, as they do in iron.", "In our tests r²SCAN made most magnetic metals' net moments too large, a few by over half. A weak moment can be several times too large, and even a large one may not be real."], "caution": "Some of these results are doubtful; see the notes after them.", "values": {"magnetic_order": "ferrimagnetic", "kind_of_order_is_decided_in_this_method": true, "net_moment_μB_per_formula_unit": 0.61, "magnetisation_T": 0.07, "site_moments_μB": {"V1": 0.95, "V2": 0.98, "V3": -0.69, "Mn": 1.72, "Ni": -0.23}, "spin_polarisation_at_fermi_level_percent": -67, "list_of_orders": [{"order": "the ground state's order (spins opposed in all of the V2–V3 pairs at 2.53 Å)", "energy_meV_per_magnetic_atom": 0}, {"order": "no moments", "energy_meV_per_magnetic_atom": 25}]}, "structure": {"cell": {"a": 4.144, "c": 5.876}, "sites": [["V", "1a", 0, 0, 0], ["V", "1d", 0.5, 0.5, 0.5], ["V", "4i", 0, 0.5, 0.2532], ["Mn", "1b", 0, 0, 0.5], ["Ni", "1c", 0.5, 0.5, 0]], "relaxed_in": "r²SCAN", "starting_structure": "a calculated one from the Open Quantum Materials Database"}, "ground_state": {"method": "r²SCAN", "program": "dft", "energy_above_hull_meV_per_atom": 63}, "notes_on_the_results": {"notes": ["By their coarse meshes of k-points, the list's energies can be several meV off.", "The polarisation is averaged over about 0.1 eV, and is negative since it favours the minority spin.", "Another structure of this formula, one built by analogy with a form of V₆FeNi, in space group Pm-3, lies 42 meV per atom below the crystal.", "Spins are opposed in all of the Mn–V3 pairs at 2.53 Å and in all of the V2–V3 pairs at 2.53 Å.", "This is the lowest state found from 40 collinear starts. The list's distances and energies, per V or Mn atom, are from rougher runs with fewer k-points, on the structure relaxed from parallel spins. Some spins of a parallel start turned over by themselves, so there is no relaxed parallel state to compare with."]}}